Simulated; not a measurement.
{"title": "Selective deposition: the packing of a layer of HCOOH [formic acid] on bare Ru(0001)", "series": [{"series": "Selective deposition: a layer of HCOOH [formic acid] on each surface", "what_changes": "the surface"}, {"series": "Selective deposition: a layer of each inhibitor on bare Ru(0001)", "what_changes": "the inhibitor"}], "layer": "a layer of CHO₂ from HCOOH, held by O–Ru bonds", "equation": "HCOOH → CHO₂* + ½ H₂", "notation": "A star marks what is bound to the surface.", "method": {"slab": "The slab was cut from the bulk crystal, with 4 atomic layers. The lowest 2 are held at the bulk's places. Its pattern was then repeated in a wider cell. For this record DFT relaxed all but the 50 held atoms of the slab's 100 (Ru₁₀₀), in a periodic cell of 13.49 by 13.49 Å at 120° (1.57 nm²) that is 22.5 Å high.", "dft": "Plane-wave PAW DFT, with a cutoff of 540 eV (around which the plane waves fade out), a 2×2 mesh of k-points shifted from Γ by 0.5 and 0.5 of a step, Gaussian smearing of 0.2 eV and a dipole correction. Each gas is one molecule in a box, at the same cutoff. Structures were converged on r²SCAN+rVV10's own forces, nearly always to 0.04 eV/Å, and to 0.1 unless a doubt says otherwise, by our optimiser, in which a learned potential only chooses the next point. Each energy is then a single point with a search for lower electronic states, magnetic ones included. The values in optB88-vdW, rev-vdW-DF2 and RPBE are such single points on r²SCAN+rVV10's structures, and not those methods' own minima or saddles. RPBE has no dispersion term, so can put a state that dispersion binds, as it does a large adsorbed molecule, far too high.", "form": "Its form is the product of a first reaction on the clean face: scission of its O–H bond. Our rule on r²SCAN+rVV10's rates picked it as the likeliest to last, of the forms that were calculated. The hydrogen that it leaves on the face is taken to go as H₂, with no barrier calculated. The fragment may well go on to lose more, which this layer leaves out.", "search": "Molecules were added one at a time, from 1254 starts in all, which the potential PET-MAD (PET-MAD-S 1.6, learned from r²SCAN without spin), with D3(BJ) added, relaxed and ranked. The molecules could change their sites, and evenly spaced starts were tried too. The best were also annealed from 450 K with a second learned potential. At each listed coverage DFT took a few steps from the best few of each search, and relaxed the lowest. A lower packing may exist.", "lower_forms": "In r²SCAN+rVV10, a start from the packing of an inhibitor with other tails found the cell with 7 molecules 0.18 eV lower, the cell with 8 molecules 0.10 eV lower, the cell with 11 molecules 0.07 eV lower, the cell with 12 molecules 0.23 eV lower and the cell with 13 molecules 0.49 eV lower. DFT relaxed each such form, in which molecules or protons have moved, and perhaps some of the face's own atoms and bonds. The energies below are the lowest forms', but the structures, their other properties and the run times are the first search's. The energy of taking one molecule from the full layer, or of filling its hole, doesn't use that other inhibitor's packing."}, "known_errors": ["This method's transition states missed our check against measurements: r²SCAN+rVV10 put 18 of 19, mostly of small molecules on silicon and metals, lower against the gas than experiments do, and was off by 0.38 eV on average (76% of their mean size, or 3.7 decades in a rate at 250 °C), and rev-vdW-DF2 by 0.30 eV (59%). A second check judged r²SCAN+rVV10's mean errors by pass marks that we fixed beforehand. Its measurements are mostly of small molecules, and its desorptions mostly of weakly bound ones, near 200 K. The 55 free-energy barriers to desorption from metals were 22% off, mostly too high, which passes, but is no better than guessing one value for all (rev-vdW-DF2 was 30% off, mostly too low, and misses). Without Au and Ag r²SCAN+rVV10's error is 32%, which would miss. The 31 on bare oxides and graphite were 18% off, which passes (rev-vdW-DF2 was 29% off, and misses). The 20 prefactors of desorption were 1.5 decades off, mostly too high, which only just passes, but is no better than guessing one value for all. The 16 free-energy barriers to a first reaction on metals were 26% off, mostly too low, which misses (rev-vdW-DF2 was 26% off, mostly too low, and misses). The 14 free-energy barriers to a layer's decomposition on metals were 51% off, mostly too high, which misses, and is no better than guessing one value for all (rev-vdW-DF2 was 50% off, and misses). The worst was four times too high, in a perfect layer that left its fragments no free site, and 3 more layers gave no value. The 10 chances that a precursor reacts at a collision were 4.2 decades off, too high in 8, which misses, and is no better than guessing one value for all (rev-vdW-DF2 was 4.0 decades off, too high in 8, and misses). About half of those references are our estimates from the dose that saturates a face, whereas the calculation is for its best site. The 12 chances that H₂ or CH₄ reacts at a collision with a metal were 1.6 decades off, too high in 12, which passes (rev-vdW-DF2 was 1.0 decades off, too high in 10, and passes). The 43 full layers' densities were 27% off, which misses. On metals the outcome was right for 42 of 43 molecules that react on heating, and 18 of 27 that leave whole, which misses. Another 5 of its slowest cases hadn't ended. No rate was checked for a precursor of Mo, Ru or Hf, on a native oxide, or for any precursor on a layer.", "Of 30 random early layers that were searched again, twice as hard and from another seed, 28 (nine on conductors) were compared in r²SCAN+rVV10, as the other two had since been given another form. The full layer's count changed in 10 (36%), by one molecule in seven and by two in three, so its density is rough. At the same coverage the mean energy of adding moved by 0.05 eV on average (4% of its mean size), either way. The first molecule's moved by over 0.1 eV in five, and by 0.69 eV (32%) at most.", "Every molecule takes one form, that of the first on the clean face, and counts only if it lies about as close to the face as that. Later reactions, such as further bonds to the face or cross-links, are left out, as are the barriers to adding each molecule. The cell holds a whole number of molecules, so the density comes in steps of 0.63 per nm². A real layer has disorder and gaps that so small a cell can't show.", "Energies are electronic ones, extrapolated to no smearing, with no zero-point, thermal or entropy terms and no spin–orbit coupling. They hold for this slab and coverage, and the slab's size wasn't varied for this case.", "These are calculated steps on ideal slabs, and no forecast of whether or where a film grows, even where the methods agree. A rule that we built on such steps called 22 of 50 published cases of selective deposition rightly (44%), where always saying “no selectivity” gets 25."], "coverages": {"about": "An energy of adding is the equation's, for each molecule that was added since the row before, and is negative where that is favourable. Heights are those of each molecule's top atom above the clean face's four highest heavy atoms. The hidden share and the widest opening (a circle's diameter) are of the molecules' van der Waals spheres, seen from straight above. The spacing is the mean distance to the nearest molecule's foot. Charges are Bader's, for each molecule's largest fragment. All but the energies are r²SCAN+rVV10's.", "in_order": [{"molecules": 0, "per_nm2": 0.0, "dipole_e_Å": 0.04, "work_function_eV": 5.14}, {"molecules": 1, "per_nm2": 0.6, "energy_of_adding_eV": {"r²SCAN+rVV10": -1.51, "rev-vdW-DF2": -1.3, "optB88-vdW": -1.38, "RPBE": -0.58}, "bonds_to_the_face": {"O–Ru": {"for_each_molecule": 2.0, "mean_Å": 2.1}}, "heights_Å": [3.8], "spacing_Å": 13.5, "hidden_share": 0.09, "widest_opening_Å": 11.1, "charge_e": -0.61, "dipole_e_Å": 0.23, "work_function_eV": 4.92}, {"molecules": 2, "per_nm2": 1.3, "bonds_to_the_face": {"O–Ru": {"for_each_molecule": 2.0, "mean_Å": 2.1}}, "heights_Å": [3.8, 3.8], "spacing_Å": 3.7, "hidden_share": 0.18, "widest_opening_Å": 9.7, "charge_e": -0.61, "dipole_e_Å": 0.39, "work_function_eV": 4.73}, {"molecules": 4, "per_nm2": 2.5, "bonds_to_the_face": {"O–Ru": {"for_each_molecule": 2.0, "mean_Å": 2.09}}, "heights_Å": [3.8, 3.8, 3.8, 3.8], "spacing_Å": 3.7, "hidden_share": 0.35, "charge_e": -0.6, "dipole_e_Å": 0.65, "work_function_eV": 4.4}, {"molecules": 5, "per_nm2": 3.2, "bonds_to_the_face": {"O–Ru": {"for_each_molecule": 2.0, "mean_Å": 2.09}}, "heights_Å": [3.7, 3.7, 3.7, 3.8, 3.8], "spacing_Å": 3.9, "hidden_share": 0.44, "widest_opening_Å": 6.8, "charge_e": -0.6, "dipole_e_Å": 0.78, "work_function_eV": 4.24}, {"molecules": 7, "per_nm2": 4.4, "bonds_to_the_face": {"O–Ru": {"for_each_molecule": 2.0, "mean_Å": 2.09}}, "heights_Å": [3.7, 3.7, 3.7, 3.7, 3.7, 3.7, 3.7], "spacing_Å": 3.5, "hidden_share": 0.61, "widest_opening_Å": 6.5, "charge_e": -0.59, "dipole_e_Å": 0.96, "work_function_eV": 4.01}, {"molecules": 8, "per_nm2": 5.1, "bonds_to_the_face": {"O–Ru": {"for_each_molecule": 2.0, "mean_Å": 2.09}}, "heights_Å": [3.7, 3.7, 3.7, 3.7, 3.7, 3.7, 3.7, 3.8], "spacing_Å": 3.7, "hidden_share": 0.69, "widest_opening_Å": 4.0, "charge_e": -0.59, "dipole_e_Å": 1.06, "work_function_eV": 3.88}, {"molecules": 10, "per_nm2": 6.3, "bonds_to_the_face": {"O–Ru": {"for_each_molecule": 2.0, "mean_Å": 2.09}}, "heights_Å": [3.7, 3.7, 3.7, 3.7, 3.7, 3.7, 3.7, 3.7, 3.7, 3.7], "spacing_Å": 3.6, "hidden_share": 0.85, "widest_opening_Å": 2.3, "charge_e": -0.59, "dipole_e_Å": 1.22, "work_function_eV": 3.67}, {"molecules": 11, "per_nm2": 7.0, "bonds_to_the_face": {"O–Ru": {"for_each_molecule": 2.0, "mean_Å": 2.09}}, "heights_Å": [3.7, 3.7, 3.7, 3.7, 3.7, 3.7, 3.7, 3.7, 3.7, 3.7, 3.7], "spacing_Å": 3.5, "hidden_share": 0.91, "widest_opening_Å": 2.2, "charge_e": -0.58, "dipole_e_Å": 1.26, "work_function_eV": 3.62}, {"is": "the full layer", "bonds_to_the_face": {"O–Ru": {"for_each_molecule": 2.0, "mean_Å": 2.08}}, "heights_Å": [3.7, 3.7, 3.7, 3.7, 3.7, 3.7, 3.7, 3.7, 3.7, 3.7, 3.7, 3.7], "spacing_Å": 3.3, "hidden_share": 0.96, "widest_opening_Å": 1.5, "charge_e": -0.57, "dipole_e_Å": 1.29, "work_function_eV": 3.6}, {"molecules": 13, "per_nm2": 8.3, "is": "one more than the full layer", "bonds_to_the_face": {"O–Ru": {"for_each_molecule": 1.9, "mean_Å": 2.07}}, "heights_Å": [3.7, 3.7, 3.7, 3.7, 3.7, 3.7, 3.7, 3.7, 3.7, 3.7, 3.7, 3.7, 4.2], "spacing_Å": 3.1, "hidden_share": 0.99, "widest_opening_Å": 0.3, "charge_e": -0.55, "dipole_e_Å": 0.81, "work_function_eV": 4.15}]}, "full_layer": {"criterion": "By our own criterion the layer is full once further molecules would each gain over 1.2 eV less than the first, on average. That is, roughly and within bounds of our own, how much more weakly a molecule could bind and still be taken up and stay at 200 °C.", "count_by_each_method_among_the_listed_coverages": {"r²SCAN+rVV10": 13, "rev-vdW-DF2": 13, "optB88-vdW": 13}}, "values": [{"quantity": "the energy of adding the first molecule", "eV": {"r²SCAN+rVV10": -1.51, "rev-vdW-DF2": -1.3, "optB88-vdW": -1.38, "RPBE": -0.58}, "agreement": "The slab's 3 methods with dispersion agree on the sign, and span 0.21 eV, or 14% of r²SCAN+rVV10's value. RPBE, without dispersion, has the same sign as r²SCAN+rVV10."}, {"quantity": "the mean energy of adding a molecule, up to the full layer", "eV": {"r²SCAN+rVV10": -1.65, "rev-vdW-DF2": -1.39, "optB88-vdW": -1.47, "RPBE": -0.36}, "agreement": "The slab's 3 methods with dispersion agree on the sign, and span 0.26 eV, or 16% of r²SCAN+rVV10's value. RPBE, without dispersion, has the same sign as r²SCAN+rVV10."}], "notes": ["On a 3×3 mesh of k-points, r²SCAN+rVV10 moves the first molecule's energy by +0.01 eV (1%).", "On a 3×3 mesh of k-points, r²SCAN+rVV10 moves the full layer's mean energy by +0.00 eV (0%)."], "structure": {"about": "The full layer as r²SCAN+rVV10 relaxed it, in Å, without the hydrogens on carbon. The vacuum lies along +z.", "cell_in_the_plane": [[13.49, 0.0], [-6.74, 11.68]], "molecules": ["O 7.88 7.58 14.36; C 7.31 6.61 14.91; O 6.76 5.64 14.35", "O 4.03 9.91 14.36; C 4.60 8.94 14.92; O 5.12 7.94 14.36", "O 8.00 12.17 14.36; C 7.39 11.23 14.92; O 6.80 10.27 14.36", "O 11.95 0.85 14.36; C 10.83 0.85 14.92; O 9.71 0.84 14.36", "O 5.59 3.07 14.35; C 6.72 3.09 14.91; O 7.85 3.12 14.36", "O 10.74 3.38 14.36; C 10.17 4.35 14.92; O 9.58 5.30 14.36", "O 0.22 3.11 14.37; C 1.34 3.00 14.92; O 2.48 3.00 14.36", "O 8.06 -1.44 14.35; C 7.60 -0.42 14.91; O 7.03 0.56 14.36", "O -0.09 7.70 14.35; C -0.61 6.70 14.91; O -1.12 5.69 14.36", "O -2.88 7.88 14.35; C -3.50 8.80 14.92; O -4.06 9.79 14.37", "O 1.72 5.68 14.39; C 2.85 5.59 14.93; O 3.96 5.48 14.35", "O 5.25 -1.35 14.39; C 4.69 -0.35 14.92; O 4.13 0.61 14.36"], "atoms_of_the_face_that_they_are_bonded_to": "Ru 12.12 0.80 12.29; Ru 9.48 0.80 12.29; Ru 6.78 0.75 12.29; Ru 4.05 0.76 12.30; Ru 1.35 0.74 12.30; Ru 10.79 3.15 12.30; Ru 8.07 3.11 12.30; Ru 5.41 3.10 12.30; Ru 2.68 3.09 12.30; Ru 0.02 3.12 12.30; Ru 9.46 5.44 12.29; Ru 6.74 5.47 12.28; Ru 4.05 5.44 12.28; Ru 1.40 5.48 12.30; Ru -1.31 5.48 12.30; Ru 8.05 7.76 12.29; Ru 5.35 7.80 12.28; Ru 0.00 7.79 12.29; Ru -2.72 7.79 12.28; Ru 6.74 10.13 12.29; Ru 4.03 10.10 12.28; Ru 1.35 10.12 12.29; Ru -1.36 10.13 12.31; Ru -4.05 10.08 12.29"}, "run_times": ["search for a layer's packing with the learned potential PET-MAD and D3(BJ), 14 runs (104 to 156 atoms): 202 to 1,127 s each on 32 vCPUs (AMD EPYC, Intel Xeon).", "r²SCAN+rVV10 relaxation, with the learned potential PET-MAD choosing the steps, 3 runs (100 to 144 atoms): 72 to 286 s each on 16 vCPUs (AMD EPYC).", "r²SCAN+rVV10 single point, with a search for lower electronic states, 13 runs (100 to 152 atoms): 1,197 to 1,977 s each on 16 vCPUs (AMD EPYC, Intel Xeon).", "anneals by molecular dynamics, and relaxations with a learned potential, and not DFT, 10 runs (104 to 152 atoms): 126 to 163 s each on one shared H100.", "r²SCAN+rVV10 start of a relaxation, with the learned potential PET-MAD choosing the steps, 49 runs (104 to 152 atoms): 124 to 275 s each on 16 vCPUs (AMD EPYC, Intel Xeon).", "r²SCAN+rVV10 relaxation of a molecule in the DFT code, with the learned potential PET-MAD choosing the steps, 2 runs (2 to 5 atoms): 11 to 34 s each on 8 vCPUs (AMD EPYC).", "r²SCAN+rVV10 single point of a molecule in the DFT code, with a search for lower electronic states, 2 runs (2 to 5 atoms): 18 to 20 s each on 8 vCPUs (AMD EPYC).", "search for a layer's weakest molecule with the learned potential PET-MAD and D3(BJ) (148 atoms): 61 s on 16 vCPUs (AMD EPYC).", "rev-vdW-DF2 single point, with a search for lower electronic states, 11 runs (100 to 152 atoms): 611 to 1,787 s each on 16 vCPUs (AMD EPYC, Intel Xeon).", "optB88-vdW single point, with a search for lower electronic states, 11 runs (100 to 152 atoms): 673 to 1,166 s each on 16 vCPUs (AMD EPYC, Intel Xeon).", "RPBE single point, with a search for lower electronic states, 11 runs (100 to 152 atoms): 625 to 1,592 s each on 16 vCPUs (AMD EPYC, Intel Xeon).", "rev-vdW-DF2 single point of a molecule in the DFT code, with a search for lower electronic states, 2 runs (2 to 5 atoms): 16 to 18 s each on 8 vCPUs (AMD EPYC).", "optB88-vdW single point of a molecule in the DFT code, with a search for lower electronic states, 2 runs (2 to 5 atoms): 16 to 17 s each on 8 vCPUs (AMD EPYC).", "RPBE single point of a molecule in the DFT code, with a search for lower electronic states, 2 runs (2 to 5 atoms): 9 s each on 8 vCPUs (AMD EPYC).", "r²SCAN+rVV10 single point, with a search for lower electronic states, 3 runs (100 to 148 atoms): 904 to 1,351 s each on 32 vCPUs (AMD EPYC, Intel Xeon)."]}